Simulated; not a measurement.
{"formula": "Tl6MoO12", "space_group": "R-3", "property": "orbital make-up of the electronic states", "method": {"name": "r²SCAN, with Löwdin's projections of the states", "program": "our DFT code", "known_error": "In our tests on 61 crystals, our DFT code and VASP agreed within 0.05 eV on a centre and 1 point on a share nine times in ten, but another choice of orbitals often changes a share by 10 to 60% of itself, and typically moves a centre by 0.1 eV, or by 0.3 for an early metal's d and 0.7 for a metal's p."}, "notes": ["Our DFT code projects the states on free atoms' orbitals, made orthogonal by Löwdin's method, and our own script averages over energy, so counts and shares are approximate.", "A shell's centre is the mean energy of the middle 80% of its filled states, over all its element's atoms, and its marks are the means around their 10% and 90% points. Its count includes its share of the bonds, so a formally empty shell has one too.", "What a shell has below the lowest energy that is counted, as in the 2s bands of N, O and F, is left out, so its count can be short.", "Energies are from the valence-band top, and states are counted down to −12 eV, or −17 for Tl 6s. A shell may have gaps between its marks, so its centre is a mean and needn't be a level. Weight in a distant band can pull a mark far out, and the centre too.", "The shares of the highest filled and the lowest empty state are means over any states that are degenerate with them. Those within 0.3 eV can differ, since a flatter band nearby can outweigh that state.", "The rest of the states lies in shells that aren't named, such as most elements' outer s, or in no orbital, as between the atoms. Most metals' empty p shells aren't projected on, so their neighbours' counts and shares take in part of that weight.", "These states are calculated without spin–orbit coupling, which would split Tl 6p."], "structure": {"cell": {"a": 9.762, "c": 9.397}, "sites": [["Tl", "18f", 0.0421, 0.2561, 0.652], ["Mo", "3a", 0, 0, 0], ["O", "18f", 0.0201, 0.2225, 0.397], ["O", "18f", 0.0251, 0.175, 0.8862]], "relaxed_in": "r²SCAN", "starting_structure": "a calculated one from the Alexandria database"}, "values": {"filled_shells": {"Tl 6s": {"electrons_per_atom": 0.8, "centre_eV": -5.12, "lower_mark_eV": -6.0, "upper_mark_eV": -2.9}, "Tl 6p": {"electrons_per_atom": 0.7, "centre_eV": -2.85, "lower_mark_eV": -5.7, "upper_mark_eV": -1.2}, "Mo 4d": {"electrons_per_atom": 3.3, "centre_eV": -3.81, "lower_mark_eV": -5.6, "upper_mark_eV": -1.7}, "O 2p": {"electrons_per_atom": 4.9, "centre_eV": -2.07, "lower_mark_eV": -5.5, "upper_mark_eV": -0.3}}, "shares_within_0.3_eV_of_the_valence_band_top_percent": {"O 2p": 94, "Tl 6p": 1, "the rest": 5}, "shares_within_0.3_eV_of_the_conduction_band_bottom_percent": {"Tl 6s": 45, "O 2p": 27, "Tl 6p": 3, "the rest": 26}, "shares_of_the_highest_filled_state_percent": {"O 2p": 93, "the rest": 7}, "shares_of_the_lowest_empty_state_percent": {"Tl 6s": 49, "O 2p": 21, "Tl 6p": 1, "the rest": 28}}, "ground_state": {"method": "r²SCAN", "program": "our DFT code", "energy_above_hull_meV_per_atom": 11, "magnetic_order": "none"}, "notes_on_the_results": {"notes": ["The remaining notes are on the crystal's structure and ground state.", "At its size, the gap in r²SCAN is typically 20 to 40% too narrow, by our tests, and can be under half the real one."]}, "run_times": {"this_property": ["Our DFT code, r²SCAN single point with density of states (19 atoms, 5×5×5 k-mesh, 9×9×9 k-mesh for the density of states): 32 s on 16 vCPUs (Intel Xeon)."]}}